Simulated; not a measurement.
{"reaction": "GaMe(OH)2 → Ga(OH)2 + Me", "what": "Loss of Me from dihydroxo(methyl)gallium as a radical, in the gas", "ligands": {"Me": "methyl", "OH": "hydroxo"}, "about": "Each species is calculated as one uncharged molecule in vacuum, in its lowest form found, whatever its form in a real solid, liquid or vapour. Molecules are chosen to fill series, and some have never been made.", "series": ["Loss of Me from MMe(OH)2 as a radical, in the gas", "Loss of X from Ga(OH)2X as a radical, in the gas", "Loss of Me from GaMeZ2 as a radical, in the gas", "Loss of Me from GaMeₙ(OH)₃₋ₙ as a radical, in the gas"], "method": {"program": "The DFT code, in Gaussian basis sets, with all electrons and scalar relativity (X2C).", "structures": "Shapes, conformers and spins were searched with the learned potential OrbMol-v2. The lowest few of each spin were then relaxed in PBE0-D3(BJ), which also gave the harmonic vibrations. That used x2c-TZVPPall on C and H, and the energies' basis on other atoms.", "energies": "Single points on those structures, each with a search for lower electronic states, in x2c-TZVPPall (quadruple zeta from K on) with added diffuse functions, and with no counterpoise correction. Open shells are unrestricted, and so is a singlet where that lowers it. Each species has the spin that is lowest in ωB97M-V, which is the main method. ωB97M(2) is a double hybrid.", "CCSD(T)": "On restricted Hartree–Fock orbitals, in x2c-TZVPPall, plus MP2's change on going to x2c-QZVPPall with added diffuse functions. Hf to Hg instead have cc-pwCVTZ-PP and cc-pwCVQZ-PP, with core potentials. The valence is correlated, with any shells just under it, and the rest is frozen. It isn't extrapolated to a complete basis.", "thermal_terms": "An ideal gas at 1 bar, of rigid rotors with PBE0-D3(BJ)'s unscaled harmonic vibrations. The entropy of modes under about 100 cm⁻¹ is damped by Grimme's formula. Only one conformer counts, so entropies and free energies of floppy molecules are rough. All the methods share these terms, and the spin–orbit shift.", "charges_and_bond_orders": "Intrinsic charges and spin populations come from the DFT code's own form of intrinsic atomic orbitals, and bond orders are Wiberg–Mayer indices in similar orbitals.", "spin_orbit_coupling": "Only degenerate radicals' first-order lowering is counted, from their PBE0 orbitals, or for a free atom from the DFT code's built-in PBE atom."}, "check_against_measurements": "This reaction counts as unchecked, as the check had too few cases like it. On 36 measured main-group bond enthalpies (nearly all to H, halogens or alkyls, and none of them to Ga or In), ωB97M-V is off by a mean of 10 kJ/mol (3.1%), and passes the marks that were set beforehand.", "check_of_the_search": "Of 139 random reactions that were searched again, with 2.5 times the effort and other random starts, 0 of 263 species and 2 of 32 saddles came out over 4 kJ/mol lower. The largest fall in a barrier was 41 kJ/mol (13%). The reaction enthalpies moved by a mean of 0.1 kJ/mol (0.04%). That leaves out 1 whose repeat hadn't ended.", "products_less_reactants": {"enthalpy_at_298_K_kJ_per_mol": {"ωB97M-V": 318.2, "PBE0-D3(BJ)": 308.2, "r²SCAN-D4": 290.7, "ωB97M(2)": 322.0, "CCSD(T)": 323.4}, "agreement": "The 5 values agree on its sign. They span 33 kJ/mol, or 10% of ωB97M-V's.", "its_parts_kJ_per_mol": {"ωB97M-V electronic energy": 332.8, "spin–orbit shift": 0.0, "PBE0-D3(BJ) zero-point energy": -19.0, "heating to 298 K": 4.5}, "PBE0-D3(BJ)_entropy_at_298_K_J_per_mol_K": 145, "ωB97M-V_Gibbs_energy_at_1_bar_kJ_per_mol": {"298 K": 275, "500 K": 244, "700 K": 213}, "D3(BJ)_dispersion's_part_of_PBE0's_value_kJ_per_mol": 4.3}, "the_broken_bond_in_PBE0-D3(BJ)": {"ligand": "Me", "distances_Å": {"Ga–C": 1.934}, "bond_order": 0.88, "relaxed_force_constant_N_per_m": 252, "ligand's_intrinsic_charge_e": -0.27, "ligand's_Bader_charge_e": -0.35, "electronic_energy_to_part_the_unrelaxed_fragments_kJ_per_mol": 361, "their_relaxation_afterwards_kJ_per_mol": {"the rest": -6, "the ligand": -32}}, "ceilings_on_the_rate": {"method": "A rough ceiling, as no path was searched: the equilibrium constant, times the rate at which the two products would rejoin if every collision of hard spheres 5 Å across did so, and at most kT/h. A barrier to rejoining, a change of spin or the need to line up makes the real rate lower, perhaps by powers of ten. It's the forward rate alone, in the high-pressure limit, so a small molecule at a reactor's pressure can be far slower, and a surface far faster. The rates aren't checked against measurements, and an error of 10 kJ/mol changes one 8-fold at 300 °C. The methods share their entropies, whose error can be tenfold too, and isn't in the spread.", "200 °C": {"log10_of_the_rate_per_s": {"ωB97M-V": -17.4, "PBE0-D3(BJ)": -16.3, "r²SCAN-D4": -14.3, "ωB97M(2)": -17.8, "CCSD(T)": -17.9}, "spread_across_methods_in_powers_of_ten": 3.6, "in_ωB97M-V": {"set_by": "the products' parting", "ΔH_kJ_per_mol": 318, "log10_of_the_prefactor_of_exp(−ΔH/RT)_per_s": 17.8}}, "300 °C": {"log10_of_the_rate_per_s": {"ωB97M-V": -11.2, "PBE0-D3(BJ)": -10.3, "r²SCAN-D4": -8.7, "ωB97M(2)": -11.6, "CCSD(T)": -11.7}, "spread_across_methods_in_powers_of_ten": 3.0, "in_ωB97M-V": {"set_by": "the products' parting", "ΔH_kJ_per_mol": 318, "log10_of_the_prefactor_of_exp(−ΔH/RT)_per_s": 17.7}}, "400 °C": {"log10_of_the_rate_per_s": {"ωB97M-V": -6.9, "PBE0-D3(BJ)": -6.2, "r²SCAN-D4": -4.8, "ωB97M(2)": -7.2, "CCSD(T)": -7.3}, "spread_across_methods_in_powers_of_ten": 2.5, "in_ωB97M-V": {"set_by": "the products' parting", "ΔH_kJ_per_mol": 317, "log10_of_the_prefactor_of_exp(−ΔH/RT)_per_s": 17.7}}}, "species": [{"species": "GaMe(OH)2", "name": "dihydroxo(methyl)gallium", "formula": "CH5GaO2", "spin": "singlet", "starts_relaxed": {"by the learned potential": 32, "by DFT, until clearly higher": 2}, "in_PBE0-D3(BJ)": {"bonds_to_the_centre": [{"ligand": "Me", "count": 1, "distances_Å": {"Ga–C": 1.934}, "bond_order": 0.88, "relaxed_force_constant_N_per_m": 252, "ligand's_intrinsic_charge_e": -0.27}, {"ligand": "OH", "count": 1, "distances_Å": {"Ga–O": 1.775}, "bond_order": 0.87, "relaxed_force_constant_N_per_m": 380, "ligand's_intrinsic_charge_e": -0.45}, {"ligand": "OH", "count": 1, "distances_Å": {"Ga–O": 1.785}, "bond_order": 0.84, "relaxed_force_constant_N_per_m": 358, "ligand's_intrinsic_charge_e": -0.45}], "angles_degrees": {"C–Ga–O": [122, 127], "O–Ga–O": [111]}, "centre's_charge_e": {"intrinsic": 1.17, "Bader": 1.65}, "dipole_moment_D": 2.36, "highest_filled_level_eV": -8.51, "orbital_gap_eV": 7.74, "zero_point_energy_kJ_per_mol": 166.2, "entropy_at_298_K_J_per_mol_K": 341, "strongest_harmonic_infrared_bands_[cm⁻¹,km/mol]": [[335, 117], [405, 69], [687, 103], [706, 102], [860, 115]], "atoms_Å": "Ga 0.000 0.000 0.000; C 0.946 -1.574 -0.606; H 1.972 -1.321 -0.875; H 0.960 -2.326 0.181; H 0.458 -1.990 -1.488; O -0.696 0.111 1.629; H -1.131 0.950 1.788; O -0.310 1.496 -0.924; H 0.039 1.501 -1.815"}}, {"species": "Ga(OH)2", "name": "dihydroxogallium", "formula": "H2GaO2", "spin": "doublet", "⟨S²⟩_in_ωB97M-V": 0.755, "starts_relaxed": {"by the learned potential": 32, "by DFT, until clearly higher": 4}, "in_PBE0-D3(BJ)": {"bonds_to_the_centre": [{"ligand": "OH", "count": 2, "distances_Å": {"Ga–O": 1.79}, "bond_order": 0.94, "relaxed_force_constant_N_per_m": 332, "ligand's_intrinsic_charge_e": -0.41}], "angles_degrees": {"O–Ga–O": [113]}, "centre's_charge_e": {"intrinsic": 0.83, "Bader": 1.21}, "centre's_intrinsic_spin_population": 0.69, "dipole_moment_D": 2.9, "highest_filled_level_eV": -6.47, "orbital_gap_eV": 3.18, "zero_point_energy_kJ_per_mol": 69.0, "entropy_at_298_K_J_per_mol_K": 292, "strongest_harmonic_infrared_bands_[cm⁻¹,km/mol]": [[324, 149], [670, 166], [788, 53], [841, 121], [3910, 160]], "atoms_Å": "Ga 0.000 0.000 0.000; O 0.129 1.344 -1.174; H 1.022 1.514 -1.477; O -1.677 -0.298 0.550; H -1.759 -1.017 1.179"}}, {"species": "Me", "name": "methyl radical", "formula": "CH3", "smiles": "[CH3]", "spin": "doublet", "⟨S²⟩_in_ωB97M-V": 0.753}], "run_times": ["search over shapes, conformers and spins, with the learned potential OrbMol-v2, 3 runs (4 to 9 atoms): 14 to 52 s each on 4 vCPUs (AMD EPYC, Intel Xeon).", "PBE0-D3(BJ) relaxations and vibrations, in the DFT code, 3 runs (4 to 9 atoms): 14 to 188 s each on 4 vCPUs (AMD EPYC, Intel Xeon).", "single points in four functionals, with PBE0's charges and bond orders, in the DFT code, 3 runs (4 to 9 atoms): 15 to 55 s each on 4 vCPUs (AMD EPYC).", "CCSD(T) in a triple-zeta basis, and MP2 in a quadruple-zeta one, in the DFT code, 2 runs (5 to 9 atoms): 23 to 31 s each on 8 vCPUs (AMD EPYC).", "CCSD(T) in a triple-zeta basis, and MP2 in a quadruple-zeta one, in the DFT code (4 atoms): 4 s on 4 vCPUs (AMD EPYC).", "PBE0-D3(BJ) single points of the two unrelaxed fragments, in the DFT code (5 atoms): 6 s on 4 vCPUs (AMD EPYC)."]}